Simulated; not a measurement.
{"formula": "YNi6Ga6", "space_group": "Immm", "property": "magnetic moments under pressure", "method": {"name": "r²SCAN, from cells of slightly less and more volume with the shape and atoms relaxed, at 0 K", "program": "dft", "known_error": "In our tests of r²SCAN on three strongly magnetic metals, the net moment's fall with pressure was within 12% of the measured one in two of them, but three times too small in YFe₂, and in 29 crystals whose d ln m/d ln V was 1 or more, another meta-GGA found no magnetic order in half, and typically differed by a factor of two in the rest."}, "caution": "The crystal's structure or ground state is in some doubt; see the notes after the results.", "structure": {"cell": {"a": 4.968, "b": 8.181, "c": 8.576}, "sites": [["Y", "2a", 0, 0, 0], ["Ni", "4h", 0, 0.2625, 0.5], ["Ni", "8k", 0.25, 0.25, 0.25], ["Ga", "4g", 0, 0.3436, 0], ["Ga", "4i", 0, 0, 0.3462], ["Ga", "4j", 0.5, 0, 0.1883]], "relaxed_in": "r²SCAN", "starting_structure": "a calculated one from the Open Quantum Materials Database"}, "values": {"log_moment_slope_with_log_volume": null, "hydrostatic_bulk_modulus_GPa": 148}, "ground_state": {"method": "r²SCAN", "program": "dft", "energy_above_hull_meV_per_atom": 8, "magnetic_order": "ferromagnetic", "kind_of_order_is_decided_in_this_method": false}, "notes_on_the_results": {"notes": ["With 2% less and more volume (steps of 0.02 in ln V), and the shape and atoms relaxed, in the same magnetic order, the pressure changes by +3.10 and −2.82 GPa, which is a bulk modulus of 148 GPa. Each 1% of volume changes a by 0.39%, b by 0.25% and c by 0.37%.", "The moments are too weak for a slope, at 0.043 μB per atom. From the squeezed cell to the stretched one, the integral of the spin density's size is 0.012, 0.043 and 0.058 μB per atom.", "The remaining notes are on the crystal's structure and ground state.", "The magnetic order is undecided, since the lowest states are too close to rank with confidence. DFT often gives a metal weak moments that the real one lacks, so this one's may not be real."]}, "run_times": {"this_property": ["r²SCAN relaxation in a fixed cell, 7 runs (13 atoms, 540 k-points, spin-polarised): from 45 s to 2.1 min (both of those: 3 steps) on 16 vCPUs, summing to 8.0 min."]}}